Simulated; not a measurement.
{"formula": "C12H18O2", "space_group": "P-1", "property": "spin–orbit splittings at the band edges", "method": {"name": "r²SCAN with spin–orbit coupling", "program": "dft", "known_error": "In our tests on 11 semiconductors with no atom heavier than tellurium, r²SCAN's split-off energies were typically 5% under the measured ones (in Carrier and Wei, arXiv:cond-mat/0403409), while its gaps are usually too narrow, and its spin splittings have had only one test against measurement (Sakano et al., arXiv:1205.3005)."}, "notes": ["The bands, and so the gap, were made self-consistent with spin–orbit coupling, with no atom moved.", "The crystal has an inversion, which with time reversal keeps every level twofold, so no band's spins are split.", "Coordinates of k are in the reciprocal axes of the conventional cell.", "The remaining notes are on the crystal's structure and ground state.", "In a crystal of molecules, the gap in r²SCAN+rVV10 was typically 35 to 45% narrower than by G₀W₀ in our tests."], "values": {"r²SCAN_gap_without_the_coupling_eV": 3.44, "r²SCAN_gap_with_the_coupling_eV": 3.44, "valence_top_at": "zone-boundary point k = (0.5, 0.5, 0)", "conduction_bottom_at": "near k = (0.25, 0.58, 0.67)", "valence_spin_splitting_meV": 0, "valence_spin_splitting_coefficient_α_eV_Å": 0, "conduction_spin_splitting_meV": 0, "conduction_spin_splitting_coefficient_α_eV_Å": 0}, "structure": {"cell": {"a": 5.174, "b": 6.409, "c": 15.589, "alpha": 80.94, "beta": 86.18, "gamma": 71.06}, "sites": [["C", "2i", 0.0047, 0.0658, 0.3611], ["C", "2i", 0.01, 0.8951, 0.2225], ["C", "2i", 0.0464, 0.6872, 0.6805], ["C", "2i", 0.0585, 0.6238, 0.849], ["C", "2i", 0.1465, 0.8782, 0.3071], ["C", "2i", 0.152, 0.9638, 0.141], ["C", "2i", 0.2104, 0.6255, 0.763], ["C", "2i", 0.2063, 0.1857, 0.141], ["C", "2i", 0.2115, 0.5649, 0.6074], ["C", "2i", 0.2747, 0.9323, 0.5996], ["C", "2i", 0.3532, 0.243, 0.0571], ["C", "2i", 0.3873, 0.7084, 0.564], ["H", "2i", -0.0085, 0.5322, 0.1431], ["H", "2i", 0.0297, -0.0273, 0.0851], ["H", "2i", 0.0681, 0.5563, 0.5606], ["H", "2i", 0.147, 0.3466, 0.3048], ["H", "2i", 0.1425, 0.0419, 0.4149], ["H", "2i", 0.146, 0.7203, 0.3458], ["H", "2i", 0.2017, 0.6072, 0.9], ["H", "2i", 0.233, 0.2545, 0.0004], ["H", "2i", 0.2575, 0.0773, 0.5501], ["H", "2i", 0.3495, 0.8325, 0.1371], ["H", "2i", 0.3409, 0.1673, 0.1947], ["H", "2i", 0.3318, 0.3946, 0.632], ["H", "2i", 0.3588, 0.8704, 0.2937], ["H", "2i", 0.3728, 0.7311, 0.4933], ["H", "2i", 0.406, 0.9397, 0.6503], ["H", "2i", 0.3855, 0.4036, 0.0561], ["H", "2i", 0.3971, 0.3726, 0.4207], ["H", "2i", 0.4486, 0.8838, 0.9488], ["O", "2i", 0.2043, 0.1454, 0.7793], ["O", "2i", 0.4598, 0.568, 0.7605]], "relaxed_in": "r²SCAN+rVV10", "starting_structure": "a measured one from the Crystallography Open Database"}, "ground_state": {"method": "r²SCAN+rVV10", "program": "dft", "energy_above_hull_meV_per_atom": 116, "magnetic_order": "none"}, "notes_on_the_results": {"notes": ["Without the coupling, neither edge is a threefold level that lies clear of the other bands, so no split-off energy is given.", "The remaining notes are on the crystal's structure and ground state.", "Its volume ends 10% smaller than in the measured structure from which it began. The calculation leaves out thermal and zero-point expansion."]}, "run_times": {"this_property": ["r²SCAN single point, 2 runs (64 atoms): 7 s (24 k-points) and 20 s (84 k-points) on 16 vCPUs.", "r²SCAN single point with band energies, 3 runs (64 atoms, 24 k-points): from 10 s (bands at 30 k-points) to 15 s (bands at 60 k-points) on 16 vCPUs (AMD EPYC), summing to 40 s.", "r²SCAN+SOC single point with band energies (64 atoms, 24 k-points, with a search for the band edges over many further k-points): 19 s on 16 vCPUs (AMD EPYC).", "Together these used 23 vCPU-minutes."]}}